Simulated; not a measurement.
{"formula": "KSnAs", "space_group": "P6_3mc", "property": "Raman spectrum", "method": {"name": "harmonic modes at Γ, from force constants by displacements in r²SCAN+rVV10, and Born charges and Raman tensors by perturbation theory in r²SCAN, with Placzek's formula for a powder's areas at 532 nm and 300 K, off resonance", "program": "The DFT code, with our own scripts for the modes, their symmetries and their areas", "known_error": "In our tests on 40 insulators, half of 110 measured Raman lines were met within 1.4%, and nine in ten within 7%; the line of largest area was the one that is measured strongest in 8 of 10 crystals (whose spectra we took from memory), and no efficiency was set against a measured one."}, "notes": ["Strongest means of largest area. Widths aren't calculated, and a narrow line may stand taller.", "Only a few kinds of bond are examined in naming a mode's motion, so it may also stretch others.", "Polar modes are given at their transverse frequencies, with only the Raman area that is scattered within about 15 cm⁻¹ of those. Their longitudinal and oblique waves scatter at other frequencies, and are left out of the lines, the total and the shares.", "Stability away from Γ wasn't calculated.", "The values leave out spin–orbit coupling."], "caution": "Some of these results are doubtful; see the notes after them.", "values": {"lines_allowed_by_symmetry": 7, "strongest_line_cm-1": 188, "strongest_line_percent_of_area": 36, "strongest_line_efficiency_1e-9_per_cm_per_sr": 1200, "total_efficiency_1e-9_per_cm_per_sr": 3400, "lines": [{"frequency_cm-1": 39, "symmetry": "E2", "area_percent_of_strongest": null, "kinetic_energy_and_motion": "Sn 61%, As 36%"}, {"frequency_cm-1": 89, "symmetry": "E2", "area_percent_of_strongest": 42, "kinetic_energy_and_motion": "K 95%"}, {"frequency_cm-1": 98, "symmetry": "E1", "area_percent_of_strongest": 3, "kinetic_energy_and_motion": "K 82%, Sn 15%"}, {"frequency_cm-1": 135, "symmetry": "A1", "area_percent_of_strongest": 27, "kinetic_energy_and_motion": "K 83%"}, {"frequency_cm-1": 187, "symmetry": "E1", "area_percent_of_strongest": 35, "kinetic_energy_and_motion": "As 65%, Sn 34%; stretches Sn–As"}, {"frequency_cm-1": 188, "symmetry": "E2", "area_percent_of_strongest": 100, "kinetic_energy_and_motion": "As 64%, Sn 34%; stretches Sn–As"}, {"frequency_cm-1": 216, "symmetry": "A1", "area_percent_of_strongest": 67, "kinetic_energy_and_motion": "As 60%, Sn 40%; stretches Sn–As"}], "optical_modes_by_where_symmetry_allows_them": {"Raman": "3E2", "Raman and infrared": "2A1 + 2E1", "neither Raman nor infrared": "3B1"}, "mean_electronic_permittivity": 8.75}, "structure": {"cell": {"a": 4.115, "c": 12.682}, "sites": [["K", "2b", "1/3", "2/3", 0], ["Sn", "2a", 0, 0, 0.2181], ["As", "2b", "1/3", "2/3", 0.3221]], "relaxed_in": "r²SCAN+rVV10", "starting_structure": "a measured one from the Crystallography Open Database"}, "ground_state": {"method": "r²SCAN+rVV10", "program": "dft", "energy_above_hull_meV_per_atom": 0, "magnetic_order": "none"}, "notes_on_the_results": {"notes": ["Its lines under 50 cm⁻¹ aren't counted among the strongest, in the shares or in the efficiencies. They lie close to the laser's own line, and their areas go nearly as the inverse square of an unsure frequency. As calculated, and in percent of the strongest line above 50 cm⁻¹, the area is 10 at 39 cm⁻¹.", "The line at 216 cm⁻¹ is 67% as strong as the strongest, so the calculation's error could make them change places.", "A spectrum might not resolve the strongest and the line at 187.4 cm⁻¹. As one line, they would have an efficiency of 1660 × 10⁻⁹ per cm and steradian, but only vibrations that symmetry makes equal count as one line here.", "With a least direct gap of only 0.75 eV in r²SCAN+rVV10, the Raman strengths are rough, and in our test a gap of 1.2 eV gave ZnO the wrong strongest line. They grow fast as a gap narrows, so any error in the gap shows in them, and a laser of 2.33 eV that is near the real gap, or above it, gives other strengths, by resonance.", "The remaining notes are on the crystal's structure and ground state.", "At its size, the gap in r²SCAN+rVV10 is typically 20 to 40% too narrow, by our tests, and can be under half the real one."]}, "run_times": {"this_property": ["r²SCAN+rVV10 finite-difference Γ-point phonons with their ground state (6 atoms, 243 k-points): 21 s on 16 vCPUs (AMD EPYC).", "r²SCAN DFPT permittivity and Born charges with their ground state (6 atoms, 243 k-points, further k-points of its own for the field's response): 57 s on 16 vCPUs (AMD EPYC).", "r²SCAN DFPT Raman tensors and χ⁽²⁾ with their ground state (6 atoms, 72 k-points, 1,125-point k-mesh for the density and further k-points of its own for the field's response): 4.1 min on 16 vCPUs (AMD EPYC).", "Together these used 87 vCPU-minutes."]}}